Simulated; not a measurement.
{"material": "amorphous SiO₂/largely crystalline HfO₂ with an oxide layer of 50% B and 50% Dy", "family": "dipole layers between amorphous silica and largely crystalline hafnia", "design": {"dopant": "B", "codopant": "Dy", "share": 50}, "added_cations_1e14_per_cm2": {"B": 3.63, "Dy": 3.63}, "method": "Learned potentials made this structure. NEP89 quenched the two films, and PET-MAD relaxed them, and then, with every mass set to 25 u, melted the middle of the stack at 5000 K, held it at 3200 K for 4.5 ps, cooled it to 1400 K in 9 ps and then to 100 K, and relaxed it. r²SCAN in our DFT code at 500 eV (PAW, Γ point, dipole correction) then relaxed it for up to 12 steps, towards 0.12 eV/Å. Atoms tagged 0 stayed where the potentials put them, and those tagged 2 moved as one body. The undoped stacks' and crystalline oxides' values were calculated beforehand in our DFT code, with the same PAW files. A threshold shift is the vacuum step of a blank, which is the same stack with a layer of HfO₂, less this stack's. The learned potential is poor for open 4f shells, so it melted Y in place of Dy, and only the DFT relaxation tells the two apart. There Dy is trivalent, with its 4f electrons held in the core, so their levels are left out of the gap.", "check_against_measurements": "This method missed its check: for six elements, differences between mean shifts were 0.32 V off, where 0.25 was allowed and predicting no change gives 0.44. That supports a large change's direction, and not its size. The other quantities are unchecked. No measured shift was compared for B. Measured with Dy alone, in other stacks: about −0.25 V from a 1 nm cap, of which an unknown share reached the interface (Van Elshocht et al., Journal of Vacuum Science and Technology B 27, 209, 2009).", "limits": "There is no silicon channel, gate metal or fixed charge, and the layer was put at the interface by hand. The potentials have no explicit long-range electrostatics. PET-MAD's energies favour large dipoles more than r²SCAN's do, so it probably exaggerates differences between layers. The slab's free faces can set its gap. The melt's height is fixed by an assumed volume for each oxide, which the added thickness mostly repeats.", "note": "This is one small glass. Its step scatters from glass to glass by 0.6 to 1.2 V, depending on the layer, so only the mean of many is a prediction. A state's shares are as our DFT code divides it among the atoms, and another division would give other shares.", "caution": "Some of these results are doubtful; see the notes after them.", "zero_of_the_shifts": "The blank only adds HfO₂ to HfO₂, which should shift nothing, yet its vacuum step lies 0.26 ± 0.05 V from that of the stack with no layer, for an unknown cause. So the zero of these shifts is unsure by about that much, and those from the blank were mostly more negative than the measured ones.", "threshold_shift_of_all_cells_V": {"mean": -0.361, "standard_error": 0.077, "cells": 128, "mean_from_the_stack_with_no_layer": -0.097}, "r2SCAN": {"vacuum_step_hafnia_less_silica_eV": -0.689, "slab_gap_eV": 4.509, "highest_filled_state_shares": {"O": 0.95, "Si": 0.0, "Hf": 0.04, "B": 0.0, "Dy": 0.0}, "lowest_empty_state_shares": {"O": 0.47, "Si": 0.01, "Hf": 0.4, "B": 0.02, "Dy": 0.1}, "threshold_shift_V": -0.988, "largest_force_left_eV_per_angstrom": 0.585, "dopants": {"B": {"effective_coordination_number": 2.72, "oxygen_bond_angstrom": 1.343, "share_of_its_oxygens_on_Si": 0.1, "share_of_its_oxygens_on_Hf": 0.5}, "Dy": {"effective_coordination_number": 5.05, "oxygen_bond_angstrom": 2.266, "share_of_its_oxygens_on_Si": 0.39, "share_of_its_oxygens_on_Hf": 0.44}}, "Si_O_Si_bridges": 45, "oxygens_on_one_Si": 6, "O_O_bonds": 0}, "structure_from_the_learned_potentials": {"cell_angstrom": [10.5, 10.5, 29.0], "elements": "O O O O Si O O Si Si Si O O Si O O O O Si Si O O O O O Si Si O Si O O O O O Si Si Si O Si Si Si Si O O O O O O Si O O O O O O O O O O Si Si Si O O Si O O Si O O O Si O O O Hf O O Hf O O O Hf O O Hf O Hf Hf O O O O Hf Hf Hf O O O Hf Hf O O O O O O O Hf Hf Hf Hf O O Hf Hf O O O O Hf O O Hf Hf O Hf O Hf O O O Hf O O O O O O Hf O O O O O B Dy O B O B O O O O O Dy O Dy O Dy O O O B", "tags": "01001011111001110110111010011010100000000111001001101010000100000110111021211212122221222112111221122222221111111222111112112112121212122222121111111111111111111111", "positions_angstrom": [[6.782, 2.084, 7.487], [9.373, 8.125, 10.622], [2.41, 1.189, 8.284], [6.141, 0.869, 5.247], [0.831, 5.948, 12.444], [6.708, 7.78, 6.516], [5.886, 9.026, 14.201], [10.497, 1.922, 11.001], [10.376, 4.904, 9.789], [6.28, 8.897, 12.619], [3.47, 4.245, 12.94], [4.824, 8.987, 5.368], [7.979, 6.825, 6.934], [5.096, 2.347, 12.006], [4.645, 6.26, 9.748], [0.907, 5.688, 10.813], [10.348, 5.186, 8.169], [2.483, 0.422, 9.717], [8.476, 7.055, 9.798], [9.706, 1.882, 7.89], [1.458, 1.11, 10.793], [6.968, 7.068, 10.315], [8.921, 5.533, 10.138], [5.014, 4.557, 7.684], [5.257, 0.988, 11.115], [10.426, 5.354, 6.554], [1.465, 5.712, 6.102], [2.232, 3.923, 14.029], [2.126, 9.389, 9.332], [2.702, 5.34, 8.379], [0.005, 3.344, 10.215], [10.083, 3.88, 5.997], [10.369, 1.847, 12.574], [9.359, 0.531, 8.724], [7.016, 2.098, 5.874], [4.957, 0.007, 5.975], [5.346, 5.989, 5.426], [6.513, 0.741, 8.344], [1.21, 9.049, 8.007], [5.143, 7.518, 6.035], [9.977, 2.309, 6.343], [5.311, 7.727, 12.026], [10.466, 9.181, 12.905], [0.911, 4.508, 13.246], [9.336, 6.486, 6.058], [7.905, 10.429, 8.362], [3.842, 0.429, 10.574], [2.366, 6.455, 7.252], [0.948, 1.643, 6.008], [5.997, 10.331, 11.952], [6.133, 1.274, 9.803], [7.331, 5.355, 7.123], [9.839, 6.68, 12.79], [8.602, 1.874, 5.534], [3.982, 3.808, 10.201], [1.222, 7.476, 7.798], [6.362, 3.542, 5.474], [3.753, 7.246, 6.898], [2.174, 0.802, 6.688], [5.635, 6.503, 10.999], [5.979, 4.816, 6.404], [10.334, 9.829, 8.283], [5.356, 10.391, 7.573], [4.13, 4.898, 9.0], [1.809, 9.721, 6.66], [1.82, 6.937, 13.207], [4.525, 3.871, 11.776], [3.577, 0.885, 5.868], [9.415, 0.95, 10.27], [5.661, 5.064, 11.79], [9.393, 8.195, 12.248], [8.545, 7.534, 8.253], [7.625, 5.622, 21.926], [0.55, 1.66, 18.274], [2.373, 6.741, 22.223], [2.212, 9.53, 19.852], [4.111, 4.766, 17.941], [9.375, 1.489, 22.224], [5.996, 9.49, 19.799], [7.623, 8.148, 21.734], [7.716, 1.708, 18.151], [4.123, 4.157, 23.323], [4.115, 2.901, 21.74], [5.874, 8.114, 23.686], [2.373, 1.492, 22.224], [5.301, 3.561, 15.284], [5.876, 6.74, 22.218], [4.123, 9.406, 23.321], [2.376, 5.307, 23.753], [4.513, 7.388, 17.865], [2.298, 0.549, 16.516], [0.62, 8.147, 21.737], [7.67, 8.39, 19.612], [2.42, 0.569, 18.568], [4.044, 3.284, 19.544], [5.877, 5.305, 23.746], [0.622, 2.898, 21.742], [4.094, 9.942, 18.328], [5.927, 0.479, 18.283], [5.875, 1.49, 22.223], [9.374, 2.862, 23.694], [2.371, 8.114, 23.692], [5.874, 0.054, 23.749], [2.375, 0.056, 23.75], [4.123, 0.375, 21.931], [7.623, 2.898, 21.739], [9.336, 4.269, 19.909], [9.304, 5.644, 18.429], [7.546, 3.108, 19.619], [0.55, 3.165, 19.595], [4.115, 8.419, 19.665], [5.805, 4.292, 19.84], [7.595, 7.057, 18.058], [0.624, 9.403, 23.322], [7.624, 9.402, 23.32], [9.375, 0.052, 23.751], [6.037, 5.846, 16.079], [9.494, 9.46, 19.748], [5.837, 6.973, 20.044], [9.361, 0.5, 18.486], [9.365, 6.948, 20.055], [7.625, 0.373, 21.932], [2.084, 5.296, 17.464], [5.872, 5.725, 18.384], [9.373, 8.111, 23.689], [0.729, 8.148, 19.575], [2.412, 1.87, 20.118], [7.626, 4.156, 23.319], [5.847, 1.78, 20.009], [9.373, 5.305, 23.748], [7.845, 8.517, 12.683], [0.625, 4.154, 23.326], [4.057, 1.964, 18.002], [5.873, 2.865, 23.691], [0.541, 6.796, 18.051], [0.625, 0.371, 21.931], [0.626, 5.62, 21.933], [2.373, 2.865, 23.696], [9.376, 6.739, 22.22], [4.115, 8.15, 21.737], [2.218, 4.285, 19.383], [4.123, 5.624, 21.932], [9.306, 1.713, 20.12], [2.448, 7.062, 20.048], [5.661, 4.703, 15.647], [0.525, 7.776, 14.806], [4.451, 8.44, 15.802], [3.78, 7.666, 16.693], [0.258, 4.333, 17.768], [1.211, 10.232, 16.435], [3.736, 10.218, 14.253], [0.693, 9.936, 15.236], [2.334, 2.301, 14.189], [5.73, 0.416, 16.326], [9.044, 7.661, 15.548], [1.328, 0.489, 13.33], [7.571, 4.532, 18.08], [4.113, 1.603, 15.627], [2.292, 4.546, 15.562], [7.206, 8.25, 16.119], [0.672, 9.755, 17.653], [2.549, 7.156, 16.502], [7.722, 9.683, 17.875], [4.582, 9.302, 14.726]]}, "structure_after_r2SCAN": {"cell_angstrom": [10.5, 10.5, 29.0], "elements": "O O O O Si O O Si Si Si O O Si O O O O Si Si O O O O O Si Si O Si O O O O O Si Si Si O Si Si Si Si O O O O O O Si O O O O O O O O O O Si Si Si O O Si O O Si O O O Si O O O Hf O O Hf O O O Hf O O Hf O Hf Hf O O O O Hf Hf Hf O O O Hf Hf O O O O O O O Hf Hf Hf Hf O O Hf Hf O O O O Hf O O Hf Hf O Hf O Hf O O O Hf O O O O O O Hf O O O O O B Dy O B O B O O O O O Dy O Dy O Dy O O O B", "tags": "01001011111001110110111010011010100000000111001001101010000100000110111021211212122221222112111221122222221111111222111112112112121212122222121111111111111111111111", "positions_angstrom": [[6.782, 2.084, 7.487], [9.206, 8.204, 10.645], [2.41, 1.189, 8.284], [6.141, 0.869, 5.247], [0.815, 6.038, 12.287], [6.708, 7.78, 6.516], [5.799, 9.147, 14.186], [10.467, 1.938, 11.0], [10.321, 4.917, 9.769], [6.249, 8.87, 12.646], [3.47, 4.342, 12.716], [4.824, 8.987, 5.368], [7.979, 6.825, 6.934], [5.13, 2.319, 12.001], [4.568, 6.255, 9.8], [0.872, 5.782, 10.674], [10.348, 5.186, 8.169], [2.481, 0.421, 9.713], [8.414, 7.078, 9.793], [9.706, 1.882, 7.89], [1.434, 1.129, 10.742], [6.89, 7.095, 10.249], [8.872, 5.561, 10.127], [5.014, 4.557, 7.684], [5.263, 0.946, 11.117], [10.426, 5.354, 6.554], [1.465, 5.712, 6.102], [2.212, 3.999, 13.756], [2.128, 9.385, 9.332], [2.702, 5.34, 8.379], [-0.041, 3.373, 10.228], [10.083, 3.88, 5.997], [10.359, 1.835, 12.559], [9.359, 0.531, 8.724], [7.016, 2.098, 5.874], [4.957, 0.007, 5.975], [5.346, 5.989, 5.426], [6.513, 0.741, 8.344], [1.21, 9.049, 8.007], [5.143, 7.518, 6.035], [9.977, 2.309, 6.343], [5.338, 7.641, 12.098], [10.396, 9.217, 12.872], [0.873, 4.596, 13.052], [9.336, 6.486, 6.058], [7.905, 10.429, 8.362], [3.824, 0.416, 10.599], [2.366, 6.455, 7.252], [0.948, 1.643, 6.008], [6.068, 10.235, 11.825], [6.102, 1.277, 9.79], [7.331, 5.355, 7.123], [9.827, 6.705, 12.716], [8.602, 1.874, 5.534], [4.053, 3.729, 10.117], [1.222, 7.476, 7.798], [6.362, 3.542, 5.474], [3.753, 7.246, 6.898], [2.174, 0.802, 6.688], [5.624, 6.472, 11.0], [5.979, 4.816, 6.404], [10.334, 9.829, 8.283], [5.356, 10.391, 7.573], [4.13, 4.898, 9.0], [1.809, 9.721, 6.66], [1.83, 7.02, 13.007], [4.592, 3.837, 11.682], [3.577, 0.885, 5.868], [9.394, 0.962, 10.261], [5.76, 4.997, 11.698], [9.34, 8.221, 12.258], [8.545, 7.534, 8.253], [7.667, 6.045, 21.478], [0.582, 1.995, 17.844], [2.415, 7.164, 21.775], [2.28, 9.922, 19.501], [4.198, 5.066, 17.546], [9.417, 1.913, 21.776], [6.103, 9.914, 19.296], [7.665, 8.571, 21.286], [7.732, 2.067, 17.738], [4.165, 4.581, 22.875], [4.157, 3.324, 21.292], [5.915, 8.537, 23.238], [2.415, 1.916, 21.776], [5.429, 3.955, 14.903], [5.917, 7.163, 21.77], [4.164, 9.83, 22.873], [2.418, 5.73, 23.305], [4.517, 7.749, 17.399], [2.293, 0.849, 16.105], [0.662, 8.571, 21.289], [7.755, 8.8, 19.17], [2.465, 0.934, 18.188], [4.133, 3.624, 19.139], [5.918, 5.729, 23.298], [0.663, 3.322, 21.294], [4.131, 10.321, 17.937], [5.941, 0.88, 17.82], [5.916, 1.913, 21.775], [9.416, 3.286, 23.246], [2.413, 8.538, 23.244], [5.915, 0.477, 23.301], [2.416, 0.479, 23.302], [4.165, 0.798, 21.483], [7.665, 3.321, 21.291], [9.366, 4.699, 19.356], [9.382, 6.127, 17.734], [7.615, 3.554, 19.154], [0.521, 3.56, 19.137], [4.167, 8.799, 19.237], [5.875, 4.706, 19.468], [7.512, 7.452, 17.668], [0.665, 9.826, 22.874], [7.666, 9.826, 22.872], [9.416, 0.476, 23.303], [6.103, 6.293, 15.593], [9.522, 9.904, 19.351], [5.837, 7.394, 19.623], [9.387, 0.894, 18.062], [9.415, 7.372, 19.502], [7.666, 0.796, 21.484], [2.158, 5.493, 17.116], [5.894, 6.096, 17.999], [9.415, 8.534, 23.241], [0.804, 8.523, 19.162], [2.476, 2.25, 19.69], [7.667, 4.579, 22.871], [5.843, 2.202, 19.548], [9.414, 5.728, 23.3], [7.816, 8.446, 12.915], [0.666, 4.578, 22.878], [4.088, 2.316, 17.562], [5.914, 3.289, 23.243], [0.782, 7.091, 17.698], [0.666, 0.795, 21.483], [0.668, 6.043, 21.485], [2.414, 3.288, 23.248], [9.417, 7.162, 21.772], [4.157, 8.573, 21.289], [2.253, 4.622, 18.996], [4.164, 6.047, 21.484], [9.34, 2.148, 19.672], [2.534, 7.461, 19.627], [5.774, 5.114, 15.212], [0.668, 7.704, 14.714], [3.87, 9.068, 15.496], [3.727, 7.962, 16.279], [0.297, 4.656, 17.264], [1.344, 10.39, 16.132], [3.884, 10.677, 13.782], [0.87, 9.835, 15.009], [2.305, 2.395, 13.825], [5.679, 0.792, 15.884], [9.248, 7.147, 15.717], [1.439, 0.509, 13.18], [7.574, 4.939, 17.597], [4.114, 2.056, 15.249], [2.408, 4.536, 15.281], [7.504, 8.359, 15.734], [0.801, 10.018, 17.365], [2.662, 7.156, 15.988], [7.892, 9.994, 17.296], [4.528, 9.742, 14.51]]}, "notes_on_the_results": {"known_limit": "Where our DFT code holds a lanthanide's 4f shell in the core, it uses pslibrary's PAW files with an added f projector. That projector was set by agreement with VASP, so a repeat in VASP isn't wholly independent. "}, "run_times": ["melt and quench of 2 cells with the learned potential PET-MAD, 64 runs (164 atoms): 2,063 to 5,415 s each on 4 vCPUs (AMD EPYC, Intel Xeon).", "r²SCAN relaxation in our DFT code, 128 runs (164 atoms): 121 to 945 s each on 16 vCPUs (AMD EPYC, Intel Xeon).", "HSE06 single point in our DFT code, 4 runs (164 atoms): 488 to 1,310 s each on 16 vCPUs (AMD EPYC, Intel Xeon)."]}